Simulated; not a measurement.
{"formula": "NaTlZrBr6", "space_group": "P-31c", "property": "Bader charges", "method": {"name": "r²SCAN+rVV10, with Bader's analysis of the density", "program": "our DFT code", "known_error": "In our tests on over 100 crystals, our DFT code's and VASP's mean charges of an element differed by 0.01 e in the median, and by about 0.3 e at most, in perchlorates, where our DFT code's match a calculation with all the electrons."}, "notes": ["A Bader charge is not an oxidation state: in a salt it's usually smaller, and in an alloy it also counts how the atoms share the space.", "Our own script averages the atoms' charges, and gives any maximum of the density on a bond between two like atoms of a non-metal or metalloid to those atoms.", "The values leave out spin–orbit coupling.", "The remaining notes are on the crystal's structure and ground state.", "The gap of a halide in r²SCAN+rVV10 is typically 25 to 35% too narrow, by our tests."], "structure": {"cell": {"a": 7.292, "c": 13.253}, "sites": [["Na", "2c", "1/3", "2/3", 0.25], ["Tl", "2b", 0, 0, 0], ["Zr", "2d", "2/3", "1/3", 0.25], ["Br", "12i", 0.0285, 0.3865, 0.6335]], "relaxed_in": "r²SCAN+rVV10", "starting_structure": "a calculated one from the Alexandria database"}, "values": {"mean_charges_e": {"Na": 0.87, "Tl": 0.73, "Zr": 2.29, "Br": -0.65}, "mean_basin_volumes_Å3": {"Na": 9.4, "Tl": 32.6, "Zr": 12.8, "Br": 40.7}}, "ground_state": {"method": "r²SCAN+rVV10", "program": "our DFT code", "energy_above_hull_meV_per_atom": 37, "magnetic_order": "none"}, "notes_on_the_results": {"notes": ["The basins leave out 2% of the cell, where the density is under 0.001 electrons per bohr³."]}, "run_times": {"this_property": ["Our DFT code, r²SCAN+rVV10 single point with Bader charges (18 atoms, 75 k-points): 18 s on 16 vCPUs (Intel Xeon)."]}}